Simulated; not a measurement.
{"formula": "AgF3", "space_group": "Im-3", "property": "band gap and magnetic moments under pressure", "method": {"name": "r²SCAN, from cells of slightly less and more volume with the shape and atoms relaxed, at 0 K", "program": "dft", "known_error": "In our tests of r²SCAN on nine mostly stiff crystals without moments, the gap's dE/d ln V was on average 1.0 eV from the measured one and its dE/dP 7 meV per GPa, though a soft crystal's error per GPa can be many times that, and those tests say nothing of a magnet's slopes."}, "notes": ["The remaining notes are on the crystal's structure and ground state.", "r²SCAN can choose the wrong magnetic order, or give one to a crystal that really has none."], "caution": "The crystal's structure or ground state is in some doubt; see the notes after the results.", "values": {"gap_slope_with_pressure_meV_per_GPa": 207, "gap_slope_with_log_volume_eV": -3.73, "least_direct_gap_slope_with_log_volume_eV": -1.74, "log_moment_slope_with_log_volume": -3.12, "hydrostatic_bulk_modulus_GPa": 18.0}, "structure": {"cell": {"a": 7.97}, "sites": [["Ag", "8c", 0.25, 0.25, 0.25], ["F", "24g", 0, 0.2086, 0.2859]], "relaxed_in": "r²SCAN", "starting_structure": "a calculated one from the Open Quantum Materials Database"}, "ground_state": {"method": "r²SCAN", "program": "dft", "energy_above_hull_meV_per_atom": 0, "band_gap_eV": 0.54, "magnetic_order": "antiferromagnetic"}, "notes_on_the_results": {"notes": ["With 2% less and more volume (steps of 0.02 in ln V), and the shape and atoms relaxed, in the same magnetic order, the pressure changes by +0.32 and −0.40 GPa, which is a bulk modulus of 18.0 GPa.", "The r²SCAN gap changes by +73 meV when squeezed and by −76 meV when stretched, so dE/d ln V is −3.73 eV and dE/dP is 206.7 meV per GPa.", "The least direct gap changes by +35 meV when squeezed and by −35 meV when stretched, so its dE/d ln V is −1.74 eV and its dE/dP is 96.4 meV per GPa.", "The integral of the spin density's size, which is 0.22 μB per atom, changes by +6.20% when squeezed and by −6.28% when stretched, so d ln m/d ln V is −3.12.", "The remaining notes are on the crystal's structure and ground state.", "Without a U, the gap in r²SCAN of a compound with moments on an open d shell can be several times too narrow."]}, "run_times": {"this_property": ["r²SCAN relaxation in a fixed cell, 3 runs (32 atoms, 5×5×5 k-mesh, spin-polarised): from 9 s (1 step) to 33 s (3 steps) on 16 vCPUs, summing to 58 s.", "r²SCAN single point with band energies, 3 runs (32 atoms, 5×5×5 k-mesh, bands at 21 k-points, spin-polarised): 11 to 40 s each on 16 vCPUs, summing to 64 s.", "Together these used 33 vCPU-minutes."]}}